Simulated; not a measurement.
{"property": "migration barrier, by several methods", "host": "ZnTe", "host_structure": "zinc-blende", "defect": "interstitial C", "charge": -2, "unpaired_electrons": 0, "definition": "The highest point of the lowest path that was found on which the guest can travel without end in at least one direction, counted from the defect's lowest form (a form is a relaxed local minimum), at a fixed charge and spin. As for diffusion in equilibrium, the path needn't pass through that form, though a guest that starts there has to get out of it first. The guest may take a host atom's site while that atom stays beside it (within 3.3 Å for the lowest form, unless the path has a lower one, and about 4.7 Å on the way, or 0.3 Å more in the larger cell). It leaves out the energy to form the defect, and any trapping at others. That path is r²SCAN's, for travel in all three dimensions, to within about 0.05 eV. A rough first look in r²SCAN tried the charges +4, +2, 0 and −2. This one was taken as the lowest of those over part of the gap. It needn't be the stable one at a given Fermi level.", "in_every_method": "The structures are r²SCAN's, in fixed supercells on the host's r²SCAN lattice, and the other methods' values are at those. A method shares the doubts of those that it builds on. There is no zero-point, thermal or spin–orbit term, and the two functionals have no added dispersion term. The values are for supercells with no spin polarisation, and a state with opposite moments on two parts of the defect can be lower. A charged cell has a uniform background, and no correction, which would nearly cancel in a barrier.", "check_against_measurements": "Only the two functionals were set against measurements of anything like this defect. The search can miss a lower form or path, which no later method would mend, and a measured barrier can include trapping or be along a harder direction.", "methods": [{"method": "r²SCAN", "program": "dft", "how": "Plane-wave PAW DFT, on the host's r²SCAN lattice, with the supercell fixed and all atoms free. Forms were relaxed from many starts and joined by climbing-image elastic bands, in r²SCAN at 420 eV, in 64 sites with 2×2×2 k-points. The search then went on from its low forms and hops in 128 sites with one mean-value k-point. In all it took 162 relaxations and 154 bands in r²SCAN. r²SCAN's barrier is from single points on the deciding structures, at 520 eV with 2×2×2 k-points. Those runs were made earlier, and aren't among the times below.", "known_error": "It missed 10 loosely measured barriers of interstitials, most in nitrides, by 0.43 eV on average (at worst 1.15 too low).", "barrier_eV": 0.91}, {"method": "HSE06", "program": "dft", "how": "r²SCAN's value, plus the change from r²SCAN to HSE06 in self-consistent single points, in 64 sites at 520 eV with 2×2×2 k-points.", "known_error": "With its own structures it did about as well as r²SCAN on those.", "barrier_eV": 1.06}, {"method": "RPA+ on r²SCAN's orbitals", "program": "dft", "how": "r²SCAN's value, plus the change from r²SCAN to exact exchange with random-phase correlation and a local short-range correction, evaluated once on r²SCAN's orbitals. That is for the whole cell of 64 sites at 500 eV, without the cores' correlation, at the one k-point (½, ½, 0).", "known_error": "It wasn't checked on this sort of defect, and was no nearer than r²SCAN to other guests' measured barriers. Another k-point moved its change by up to 0.24 eV in a test with a small gap, and by 0.03 or less in four others.", "barrier_eV": 1.02, "each_run_with_its_scf": ["39.8 minutes on 32 vCPUs, with 30 GiB", "61.1 minutes on 32 vCPUs, with 30 GiB"]}, {"method": "RPA+ on HSE06's orbitals", "program": "dft", "how": "HSE06's value, plus the change from HSE06 to exact exchange with random-phase correlation and a local short-range correction, evaluated once on HSE06's orbitals. That is for the whole cell of 64 sites at 500 eV, without the cores' correlation, at the one k-point (½, ½, 0).", "known_error": "It wasn't checked on this sort of defect, and was no nearer than r²SCAN to other guests' measured barriers. Other k-points moved its change by up to 0.05 eV in five hops in Si and Ge.", "barrier_eV": 1.0, "each_run_with_its_scf": ["60.1 minutes on 32 vCPUs, with 38 GiB", "56.9 minutes on 32 vCPUs, with 38 GiB"]}, {"method": "CCSD(T) embedded in RPA+", "program": "dft", "how": "The value in RPA+ on HSE06's orbitals, plus the change when coupled cluster with singles, doubles and perturbative triples replaces it for a region around the defect, in the same cell and at the same k-point. It keeps about 8 to 11 virtual natural orbitals for each occupied one, with an MP2 correction for more. The rest of the crystal stays in RPA+.", "known_error": "It wasn't checked on this sort of defect, and was no nearer than r²SCAN to other guests' measured barriers. A larger region or more virtual orbitals moved it by up to 0.03 eV in five simple closed-shell hops.", "why_null": "It wasn't run, since a region of whole shells, with all the nearest neighbours of the atoms that change, would have over about 48 occupied orbitals, the limit that was set for these machines' memory.", "barrier_eV": null}], "structures": {"about": "r²SCAN's places in the smaller cell, in Å, of the atoms near the change, at the minimum and then at the saddle, where like atoms are paired by nearness. The saddle needn't lie beside the minimum, so the arrows needn't show a single hop, and an atom's periodic image may be nearer to the guest than the place that is shown.", "unit_cell_ang": [[6.114, 0.0, 0.0], [0.0, 6.114, 0.0], [0.0, 0.0, 6.114]], "supercell_ang": [[0.0, 0.0, 12.228], [12.228, 0.0, 0.0], [0.0, 12.228, 0.0]], "atoms": ["C 0.00 0.00 0.00 → -0.52 1.46 0.59", "Zn 0.95 0.98 1.39 → 1.19 1.88 1.34", "Zn 0.99 -1.10 -1.32 → 1.29 -1.14 -2.17", "Te -0.23 1.71 -1.26 → -0.67 0.16 -1.06", "Zn -1.08 3.86 0.18 → -1.16 3.27 0.42", "Zn -1.53 -0.93 0.79 → -1.80 -1.00 0.97", "Zn -2.38 2.18 -2.48 → -2.13 1.88 -2.40", "Te 2.96 0.20 2.73 → 2.83 0.33 2.60", "Te 2.77 -2.80 -0.44 → 2.70 -2.67 -0.54", "Te 2.59 0.35 -3.43 → 2.80 0.43 -3.63", "Te -0.27 -2.61 -3.40 → -0.34 -2.71 -3.56", "Te -0.18 3.19 2.56 → -0.25 3.64 2.88", "Te 2.76 3.45 -0.47 → 2.74 3.40 -0.45", "Te -0.40 3.69 -3.83 → -0.34 3.45 -3.60"]}, "run_times": ["r²SCAN single point, in the DFT code, 2 runs (65 atoms): 39 to 41 s each on 16 vCPUs (AMD EPYC).", "HSE06 single point, in the DFT code, 2 runs (65 atoms): 300 to 309 s each on 16 vCPUs (AMD EPYC).", "RPA+ single point on r²SCAN's orbitals, in the DFT code, 2 runs (65 atoms): 2,387 to 3,668 s each on 32 vCPUs (AMD EPYC, Intel Xeon).", "RPA+ single point on HSE06's orbitals, in the DFT code, 2 runs (65 atoms): 3,415 to 3,610 s each on 32 vCPUs (AMD EPYC)."]}